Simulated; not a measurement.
{"formula": "P4O10", "space_group": "R3c", "property": "relaxed structure and ground state", "method": {"name": "PBE0", "program": "dft", "in_general": "The crystal is relaxed with density functional theory in a plane-wave PAW code, using PBE0, a hybrid functional with a quarter of exact exchange, with spin. DFT starts from a learned potential's guess (PET-MAD or PET-OMat) where that lies near the starting structure, and from the starting structure too where the guess goes far. A few collinear magnetic orders are tried wherever a moment survives, and the relaxation keeps the starting symmetry unless such an order lowers it. All this is at 0 K, for perfectly ordered crystals, without zero-point energy, spin–orbit coupling, a Hubbard U or long-range dispersion forces. Here r²SCAN relaxes each crystal first and searches its magnetic orders. PBE0 then relaxes it again on a coarser k-mesh, and its energy is corrected to the usual mesh by the change that r²SCAN shows between the two. In HSE06, where we tested it, that leaves an error of about 2 meV per atom in an insulator, and up to 20 in a metal. Where both functionals give a crystal no moments and a gap of over 0.15 eV, and r²SCAN shows that the coarser mesh displaces its structure, that is corrected in the same way."}, "notes": ["Its formula, as written here, counts as 2 formula units."], "caution": "Some of these results are doubtful; see the notes after them.", "structure": {"cell": {"a": 11.313, "c": 13.855}, "sites": [["P", "6a", 0, 0, 0], ["P", "18b", 0.0813, 0.1653, 0.1653], ["O", "6a", 0, 0, 0.3965], ["O", "18b", 0.0721, 0.1464, 0.0508], ["O", "18b", 0.1493, 0.3033, 0.1998], ["O", "18b", 0.1464, 0.0721, 0.6972]], "relaxed_in": "PBE0", "starting_structure": "a measured one from the Crystallography Open Database", "before_relaxation": {"space_group": "R3c", "cell": {"a": 10.229, "c": 13.526}, "sites": [["P", "6a", 0, 0, 0], ["P", "18b", 0.0152, 0.1641, 0.1688], ["O", "6a", 0, 0, 0.3883], ["O", "18b", 0.0169, 0.1468, 0.0515], ["O", "18b", 0.0275, 0.2974, 0.207], ["O", "18b", 0.1417, 0.0169, 0.7004]]}}, "values": {"volume_Å3_per_atom": 18.28, "density_g_per_cm3": 1.84, "formation_energy_eV_per_atom": -2.032, "band_gap_eV": 8.59, "magnetic_order": "none"}, "measured": ["The calculation began from the structure of COD 2310555 (Cruickshank, Acta Crystallographica 17, 677, 1964)."], "notes_on_the_results": {"notes": ["Relaxed P₄O₁₀ (its formula unit is taken as P₂O₅): space group R3c, which is within 0.1 Å of space group I-43m, 28 atoms in the primitive cell, 18.28 Å³ per atom, 1.84 g/cm³", "Neighbours: P1 has 4 O (1 at 1.43 and 3 at 1.60 Å). P2 has 4 O (1 at 1.43 and 3 at 1.60 Å). O1 has 1 P at 1.43 Å. O2 has 2 P at 1.60 Å (123° apart). O3 has 1 P at 1.43 Å. O4 has 2 P at 1.60 Å (123° apart).", "The strongest bonds, judged by their lengths, form separate P₄O₁₀ groups, and the shortest contact between those is O–O at 3.11 Å.", "DFT ends in this structure both from the starting structure and from a learned potential's guess. Those two relaxations were in r²SCAN, from whose result PBE0 went on.", "Formation energy: −2.032 eV per atom, from black P (space group Cmce; measured enthalpies usually start from red P or else from white P, which lies higher) and O₂ molecules.", "Magnetism: no moments.", "r²SCAN had relaxed the crystal to 17.31 Å³ per atom.", "Band gap (PBE0): 8.59 eV. Whether it is direct is left open, since the calculated cell is nearly 2 copies of a smaller one, whose bands it folds together. On this structure r²SCAN's gap is 6.72 eV."], "on_the_method": {"caveats": ["Its layers, chains or molecules are all but unbound in this functional, so its volume probably depends on where the relaxation stopped."]}}, "run_times": {"this_calculation": ["r²SCAN single point, 3 runs (28 atoms): from 14 s (2×2×2 k-mesh) to 41 s (3×3×3 k-mesh, spin-polarised) on 4 vCPUs (Intel Xeon), summing to 93 s.", "r²SCAN single point (28 atoms, 108 k-points): 12 s on 16 vCPUs (Intel Xeon).", "r²SCAN relaxation, 6 runs (28 atoms): from 6 s (3×3×3 k-mesh, 2 steps) to 42 s (3×3×3 k-mesh, 17 steps) on 16 vCPUs (AMD EPYC), summing to 92 s.", "PBE0 relaxation (28 atoms, 2×2×2 k-mesh, 7 steps): 33 s on 16 vCPUs (Intel Xeon).", "r²SCAN single point with band energies (28 atoms, 3×3×3 k-mesh, bands at 27 k-points): 10 s on 16 vCPUs (Intel Xeon).", "r²SCAN single point with band energies (28 atoms, 3×3×3 k-mesh, bands at 3 k-points): 36 s on 4 vCPUs (Intel Xeon).", "PBE0 single point (28 atoms, 3×3×3 k-mesh): 22 s on 16 vCPUs (Intel Xeon).", "Together these used 54 vCPU-minutes."]}}